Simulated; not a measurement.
{"formula": "Sb2S3", "space_group": "C2/m", "property": "point defect", "of": {"defect": "N on S's site", "site": ["S", "4i", 0.1509, 0, 0.1715]}, "method": {"name": "r²SCAN+rVV10 supercell at one k-point, searched from several starting structures in PBEsol, corrected for its size, and set against HSE06's band edges", "program": "VASP 6.6.1, with our DFT code for the band edges and the permittivity, and pydefect 0.10.1 for the correction", "known_error": "Twenty-four acceptors' levels were 0.26 eV from measured ones on average, and mostly too deep; formation energies were 0.5 eV off for Schottky and Frenkel pairs, nearly all in halides, and a like calculation of neutral oxygen vacancies was 0.8 eV off."}, "notes": ["N₂ is taken as no richer than at 1000 K and 1 bar, and all else is at 0 K.", "Only the nearest neighbours are listed, so longer bonds may be left out.", "The remaining notes are on the crystal's structure and ground state.", "The gap in r²SCAN+rVV10 is typically 20 to 30% too narrow, by our tests."], "caution": "Some of these results are doubtful; see the notes after them.", "values": {"host_band_gap_eV": 1.76, "stable_charges": [1, -1], "further_charges_may_be_stable": true, "transition_levels": [{"charges": "+1/-1", "above_valence_band_eV": 0.15, "below_conduction_band_eV": 1.62}], "formation_energy_with_fermi_level_at_valence_band_top_eV": {"+1": 2.73, "-1": 3.02}, "formation_energy_with_fermi_level_in_mid_gap_eV": 2.14, "growth_for_these_energies": {"favours_the_defect": "most", "chemical_potentials_from_elements_at_0_K_eV": {"N": -1.03, "S": -0.44}, "in_equilibrium_with": ["N₂ gas at 1000 K and 1 bar", "solid SbS (structure by analogy)"]}}, "structure": {"cell": {"a": 14.374, "b": 3.793, "c": 9.482, "beta": 97.82}, "sites": [["Sb", "4i", 0.0068, 0, 0.2928], ["Sb", "4i", 0.2461, 0, 0.6832], ["S", "4i", 0.1509, 0, 0.1715], ["S", "4i", 0.3533, 0, 0.5034], ["S", "4i", 0.4301, 0, 0.1468]], "relaxed_in": "r²SCAN+rVV10", "starting_structure": "a guess, made by putting other elements into another crystal's structure, and relaxing or resizing it with learned potentials"}, "ground_state": {"method": "r²SCAN+rVV10", "program": "our DFT code", "energy_above_hull_meV_per_atom": 41, "magnetic_order": "none"}, "notes_on_the_results": {"notes": ["Charges from +1 to −1 were calculated, in a supercell of 50 atoms whose images lie 9.5 Å apart. There, at one mean-value k-point, away from Γ, VASP relaxed twelve defect structures with PBEsol, and then, with r²SCAN+rVV10, the best at each charge that the defect held. A relaxation stops, often at its first step in the second functional, once it is predicted to gain under 4 meV more in the first or 8 meV in the second, and that gain is counted. One that runs out of steps may have up to 50 meV left. The size correction (after Kumagai and Oba) uses a static permittivity of 7 to 92 by axis. Of three sites it is on the one that is lowest at a charge of −1, by 0.12 and 0.76 eV in PBEsol. Its other charges were started only there, and on another site its levels may differ.", "Aligned by the mean electrostatic potential, HSE06's valence-band top lies 0.26 eV below r²SCAN+rVV10's, and its conduction-band bottom 0.16 eV above r²SCAN+rVV10's, whose gap is 1.34 eV with the supercell's settings. These values leave out spin–orbit coupling, which narrows the ground state's gap by 0.04 eV. Unless it is said below, a deep level stays put while those edges move, so its depth changes by that edge's shift.", "The level (+1/−1) is where those two charges cross, but the charge 0 may be stable between them, since the search for a trapped hole found only one that has at most a quarter of its orbital on any one atom, and whose depth this method can't give. Such a carrier can still be a small polaron that one atom shares with its neighbours. By r²SCAN or r²SCAN+rVV10, with the self-interaction taken out, most that we examined had over two thirds of their orbital on seven atoms. The charge of +1 may not be stable at all, since the state at a charge of 0 may lie lower.", "At a charge of −1, it has 3 Sb at 2.11 Å, where S had 3 Sb at 2.50 to 2.67 Å, and lies 0.5 Å off the site. At a charge of +1, it has 1 S at 1.79 Å and 3 Sb at 2.22 to 2.37 Å, where S had 3 Sb at 2.50 to 2.67 Å, and lies 1.3 Å off the site.", "These further numbers aren't settled. A state at a charge of 0 isn't counted, since a carrier might trap itself more deeply. If it is counted, then by r²SCAN+rVV10's own states, at +1, 0 and −1, the metastable (0/−1) lies 0.08 eV above the valence-band top. A carrier in a wide orbital is counted from its band edge there, and moves with it from r²SCAN to HSE06. The energy of a hole in a wide orbital depends on the cell. At its one k-point, the perfect crystal's highest filled level lies 0.04 eV below the valence-band top. At a charge of 0 the search for a trapped hole found one that is bound by 0.31 eV, but only 16% of it lies on its leading atom. The distortion that traps the hole costs 0.28 eV, so that its light would peak at 1.17 eV.", "The remaining notes are on the crystal's structure and ground state.", "Started from a learned potential's guess instead, DFT relaxes the crystal into another form, with space group C2/m and 24.91 Å³ per atom, which is 13 meV per atom lower.", "The crystal lies 41 meV per atom above another structure of this formula, one from the Materials Project in space group Pnma."]}, "run_times": {"this_property": ["Our DFT code, r²SCAN single point, 2 runs (10 atoms): 8 s (40 k-points) and 14 s (144 k-points) on 4 vCPUs (AMD EPYC).", "Our DFT code, r²SCAN single point with band energies (10 atoms, 40 k-points, bands at 98 k-points): 8 s on 16 vCPUs (AMD EPYC).", "Our DFT code, r²SCAN single point with band energies, 4 runs (10 atoms): from 8 s (40 k-points, bands at 10 k-points) to 21 s (80 k-points, bands at 4 k-points) on 4 vCPUs (AMD EPYC), summing to 55 s.", "Our DFT code, HSE06 single point with band energies (10 atoms, 60 k-points, bands at 6 k-points): 2.8 min on 16 vCPUs (AMD EPYC).", "Our DFT code, r²SCAN DFPT Γ-point phonons, permittivity and Born charges with their ground state (10 atoms, 108 k-points, further k-points of its own for the field's response): 50 s on 16 vCPUs (AMD EPYC).", "Our DFT code, r²SCAN DFPT Γ-point phonons with their ground state (10 atoms, 432 k-points): 79 s on 16 vCPUs (AMD EPYC).", "pydefect, finite-size charge corrections, 15 runs: 3 to 4 s each on 4 vCPUs (AMD EPYC), summing to 53 s.", "Its runs, timed or not, include those on the perfect crystal, and any on an element, but not those behind its hull of competing phases."]}}